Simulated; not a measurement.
{"formula": "Ca2BeSi2O7", "space_group": "P-42_1m", "property": "lattice thermal conductivity", "of": {"temperature_K": 300}, "method": {"name": "the phonons' Boltzmann equation with three-phonon, four-phonon and isotope scattering, and wave-like tunnelling between branches, on forces from r²SCAN", "program": "The DFT code, phono3py 4.13 and FourPhonon 1.3, with our own scripts for the force constants", "known_error": "In our test of r²SCAN near 300 K on 44 crystals that are bonded in three dimensions, it lay typically 13% above single crystals' measured values and 50% above polycrystals', and one in ten was off by a factor of 2."}, "notes": ["The conductivity is a mean over directions, for the perfect lattice as it is at 0 K, whether or not that survives to this temperature.", "The force constants were fitted to the forces in 58 randomly displaced supercells, with Born charges found by perturbation theory with r²SCAN.", "The strongest bonds set the cubic forces' share, which says little of a loosely held atom.", "The carriers' medians are weighted by the heat that each mode carries, and that of the free path needn't be the product of the other two. These medians follow whichever modes still carry the heat, so more scattering can raise them.", "Branches are counted from the lowest at each wavevector.", "The phonons' mesh has 225 wavevectors, and a listed mode's share of the heat is that of all its equivalent wavevectors together. The modes nearest Γ also stand for the longer waves that the mesh misses, so their shares, and those of the lowest frequencies, depend on the mesh. The four-phonon rates are sampled at random, so the lifetime and share of a mode that is scattered mostly that way can be far off.", "Tunnelling between branches is in the conductivity, and is left out of the shares of the heat and of the medians.", "An element's sites are numbered in the order in which the structure lists them.", "Wavevectors q are in the reciprocal axes of the conventional cell.", "The remaining notes are on the crystal's structure and ground state.", "The gap in r²SCAN is typically 20 to 30% too narrow, by our tests."], "structure": {"cell": {"a": 7.411, "c": 4.984}, "sites": [["Ca", "4e", 0.164, 0.664, 0.4872], ["Be", "2a", 0, 0, 0], ["Si", "4e", 0.3526, 0.8526, 0.0397], ["O", "2c", 0, 0.5, 0.8338], ["O", "4e", 0.3598, 0.8598, 0.7185], ["O", "8f", 0.0863, 0.1647, 0.8185]], "relaxed_in": "r²SCAN", "starting_structure": "a measured one from the Crystallography Open Database"}, "values": {"conductivity_W_per_m_K": 3.5, "conductivity_by_axis_W_per_m_K": {"a": 3.8, "b": 3.8, "c": 3.0}, "isotopically_pure_conductivity_W_per_m_K": 3.5, "conductivity_in_100_nm_grains_W_per_m_K": 2.8, "conductivity_by_axis_within_one_100_nm_grain_W_per_m_K": {"a": 3.1, "b": 3.1, "c": 2.3}, "frequency_below_which_heat_is_carried_in_100_nm_grains_cm-1": {"50%": 104, "90%": 450}, "percent_of_heat_by_the_lowest_three_branches_in_100_nm_grains": 49, "lattice_thermal_diffusivity_mm2_per_s": 1.5, "isochoric_heat_capacity_MJ_per_m3_K": 2.38, "heat_carriers": {"median_free_path_nm": 18, "median_speed_km_per_s": 3.9, "median_lifetime_ps": 3.9, "percent_of_heat_capacity_that_carries_half_the_heat": 0.52}, "frequency_below_which_heat_is_carried_cm-1": {"50%": 77, "90%": 398}, "percent_of_heat_by_frequency_cm-1": {"0 to 100": 58, "100 to 200": 21, "200 to 300": 7, "300 to 400": 4, "400 to 500": 4, "500 to 600": 2, "over 600": 4}, "percent_of_heat_by_branch": {"1": 15, "2": 30, "3": 14, "4": 2, "5": 5, "6": 4, "7 to 72": 29}, "modes_that_carry_the_most_heat": [{"branch": 2, "at": "q = (1/5, 0, 0)", "equivalent_wavevectors": 4, "frequency_cm-1": 48, "speed_km_per_s": 4.9, "lifetime_ps": 27, "percent_of_heat": 12.4}, {"branch": 1, "at": "q = (1/5, 0, 1/9)", "equivalent_wavevectors": 8, "frequency_cm-1": 56, "speed_km_per_s": 4.4, "lifetime_ps": 12, "percent_of_heat": 7.1}, {"branch": 2, "at": "q = (1/5, 0, 1/9)", "equivalent_wavevectors": 8, "frequency_cm-1": 57, "speed_km_per_s": 4.6, "lifetime_ps": 11, "percent_of_heat": 6.9}, {"branch": 3, "at": "q = (0, 0, 1/9)", "equivalent_wavevectors": 2, "frequency_cm-1": 61, "speed_km_per_s": 8.0, "lifetime_ps": 14, "percent_of_heat": 6.3}, {"branch": 3, "at": "q = (1/5, 0, 0)", "equivalent_wavevectors": 4, "frequency_cm-1": 73, "speed_km_per_s": 7.1, "lifetime_ps": 4.1, "percent_of_heat": 3.9}, {"branch": 2, "at": "q = (1/5, 1/5, 1/9)", "equivalent_wavevectors": 8, "frequency_cm-1": 67, "speed_km_per_s": 4.3, "lifetime_ps": 6.9, "percent_of_heat": 3.5}, {"branch": 5, "at": "q = (1/5, 1/5, 0)", "equivalent_wavevectors": 4, "frequency_cm-1": 104, "speed_km_per_s": 6.1, "lifetime_ps": 3.9, "percent_of_heat": 2.2}, {"branch": 2, "at": "q = (1/5, 1/5, 0)", "equivalent_wavevectors": 4, "frequency_cm-1": 57, "speed_km_per_s": 3.6, "lifetime_ps": 8.4, "percent_of_heat": 1.7}], "heat_capacity_weighted_anharmonic_linewidth_percent_of_frequency": 2.7, "cubic_forces_at_classical_thermal_displacements_percent_of_harmonic": 14, "four_phonon_percent_of_heat_carrying_phonons_scattering": 19, "tunnelling_percent_of_conductivity": 19}, "ground_state": {"method": "r²SCAN", "program": "dft", "energy_above_hull_meV_per_atom": 0, "magnetic_order": "none"}, "notes_on_the_results": {"notes": ["The conductivity would be 27% higher without four-phonon scattering, and unchanged in the relaxation-time approximation.", "Our own correction for the longest sound waves, which phono3py's mesh samples poorly, gives 15% of the conductivity.", "The grains' walls are taken to scatter every phonon. The conductivity in grains includes 0.66 W/(m K) of tunnelling, which was calculated again with the walls' scattering added to the modes' widths. The values by axis within one grain include tunnelling.", "Tunnelling isn't calculated again for the mean values without four-phonon scattering and with one isotope of each element, but is held at 0.66 W/(m K).", "By the fitted force constants, the lowest optical mode at Γ is 94 cm⁻¹, moving the atoms mostly perpendicular to c, with 94% of its kinetic energy on Ca; and the lowest mode of the waves that double the cell, at X, is 69 cm⁻¹, with 54% of its kinetic energy on O (35% on O3 and 10% on O1), 32% on Ca and 12% on Si. A mode can be low because its atoms are heavy, so these shares needn't show which atom is held most loosely.", "A separate calculation of its harmonic spectrum, by frozen waves, found no imaginary mode at its own wavevectors."]}, "run_times": {"this_property": ["Drawing of randomly displaced supercells: 3 s on 4 vCPUs (Intel Xeon).", "r²SCAN single point, 60 runs: from 7 s (72 atoms, 6 k-points) to 40 s (120 atoms, 2×2×2 k-mesh) on 16 vCPUs, summing to 13 min.", "r²SCAN single point, 2 runs (72 atoms, 4 k-points): 15 to 16 s each on 4 vCPUs (AMD EPYC).", "r²SCAN DFPT permittivity and Born charges with their ground state (24 atoms, 45 k-points, further k-points of its own for the field's response): 21 s on 4 vCPUs (AMD EPYC).", "phono3py and FourPhonon, phonon Boltzmann transport with three-phonon scattering and randomly sampled four-phonon processes, after a fit of force constants to given forces (24 atoms, 225 three-phonon q-points): 3.5 min on 16 vCPUs (Intel Xeon).", "Together these used 4.5 vCPU-hours."]}}